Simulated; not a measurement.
{"formula": "Y2MnZnC", "space_group": "P4/mmm", "property": "surface energy and work function", "of": {"face": "(1 1 0)", "terminations": ["MnZnC, with 2 Y at 1.75 Å beneath it as cut", "2 Y, with MnZnC at 1.75 Å beneath it as cut"]}, "method": {"name": "r²SCAN on a slab", "program": "dft", "known_error": "In our r²SCAN tests on four faces of Fe and Ni, work functions were 0.25 to 1.0 eV too low, and Fe's mean surface energy matched measurement; other magnets' are untested."}, "notes": ["The slab was started in the crystal's magnetic order, and no other was tried at the face.", "The surface stress is rough: in our test on one face of a metal, it went from 0.8 to 1.9 N/m with the mesh and the thickness.", "The moments are sizes, for each element's outermost atoms, however deep those lie. Each is within a sphere whose radius is about 0.4 of its atom's shortest bond, so a change in that bond at the face changes the value by that alone.", "The slab's two sides differ, so its energy and stress are their means, and any pair of numbers is in the order of the terminations.", "The slab is bare and stoichiometric. A learned potential (PET-OMat) chose its cut and starting positions, from which r²SCAN relaxed it, with its middle held. A reconstruction may have been missed, and no other thickness was tried.", "The remaining notes are on the crystal's structure and ground state.", "r²SCAN can give a metal moments that are too large, or that the real one lacks, and can choose the wrong order."], "values": {"mean_surface_energy_J_per_m2": 1.68, "work_function_eV": [4.4, 3.02], "mean_tensile_surface_stress_averaged_over_directions_N_per_m": 0.5, "outer_atoms_move_out_from_slab_middle_A": [{"Mn": -0.13, "C": -0.15, "Zn": -0.18}, {"Y": -0.1}], "moment_within_spheres_of_topmost_atoms_μB": [{"Mn": 3.13}, {"Mn": 2.93}], "their_moment_within_spheres_in_the_crystal_μB": [{"Mn": 2.94}, {"Mn": 2.94}]}, "structure": {"cell": {"a": 4.943, "c": 3.912}, "sites": [["Y", "2e", 0, 0.5, 0.5], ["Mn", "1a", 0, 0, 0], ["Zn", "1c", 0.5, 0.5, 0], ["C", "1b", 0, 0, 0.5]], "relaxed_in": "r²SCAN", "starting_structure": "a calculated one from the Alexandria database", "slab": {"atoms": 30, "thickness_A": 10.5, "surface_cell": {"a": 6.99, "b": 7.82, "gamma": 90.0}}}, "ground_state": {"method": "r²SCAN", "program": "dft", "energy_above_hull_meV_per_atom": 0, "magnetic_order": "antiferromagnetic"}, "notes_on_the_results": {"notes": ["The cut breaks 14.6 Y–Mn (3.15 Å), 14.6 Y–Zn (3.15 Å), 7.3 Mn–Zn (3.50 Å), 7.3 Y–C (2.47 Å) and 7.3 Y–Y (3.50 Å) bonds per nm², for the two new faces together."]}, "run_times": {"this_property": ["The learned potential PET-OMat, first guess at the structure, which DFT may not use (10 atoms): 12 s on 4 vCPUs (Intel Xeon).", "The learned potential PET-OMat, screening and relaxations of candidate slabs, 3 runs (at most 96 atoms): from 41 s (1 face) to 5.4 min (12 faces) on 16 vCPUs, summing to 7.2 min.", "r²SCAN relaxation in a fixed cell, 4 runs (spin-polarised, cell with vacuum): from 42 s (20 atoms, 64 k-points, 5 steps) to 2.0 min (30 atoms, 40 k-points, 5 steps) on 16 vCPUs, summing to 5.6 min.", "r²SCAN single point, 8 runs (spin-polarised): from 15 s (10 atoms, 1,089 k-points) to 3.3 min (30 atoms, 56 k-points, cell with vacuum) on 16 vCPUs, summing to 12 min.", "Together these used 6.5 vCPU-hours.", "These runs were for 4 cuts of its faces together."]}}